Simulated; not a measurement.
{"film": "amorphous ZrO₂", "guest": "Rb", "method": "Plane-wave PAW DFT in our DFT code, at Γ, in fixed periodic cells with one added atom of the guest. Many starts were proposed by a learned potential, and r²SCAN found every structure here, with a cutoff of 330 eV, coarse grids and a held total spin. Energies are single points at those structures, with a free spin and the program's search for lower electronic states, in r²SCAN, r²SCAN+rVV10 and PBEsol at 570 eV, and in HSE06 and DD-PBE0 at 510 eV. (The cutoffs are smooth, and the program's warnings quote their upper ends, 10% higher.) Another method may prefer another site, spin or path than r²SCAN's. DD-PBE0 is PBE0 with 1/ε∞ of exact exchange, here 0.22. A full shell with a wide gap was tested for a magnetic state only in r²SCAN. There is no spin–orbit coupling, and no thermal or zero-point term. A cell's highest filled and lowest empty Kohn–Sham levels are given where they lie at the guest, shifted for its images, which can put them outside the gap.", "cells": "The film is modelled by 6 periodic cells, with no surface, which were chosen from 12 for a low energy and a wide gap. First the learned potential PET-MAD-S 1.6 quenched them from the melt at a median rate of about 70 K/ps, with springs to keep hot anions from pairing. r²SCAN, in an earlier build of our DFT code, then aged each by keeping whichever of over 100 local disturbances lowered it, and r²SCAN+rVV10 relaxed it to zero stress. This record uses 3 of them.", "check_against_measurements": "We found no measured energy of solution or charge level to check these against. Ten ions' bonds in silica, two silicate glasses and As₂Se₃ were a mean of 3.7% from those in X-ray absorption, and mostly too long, which missed our mark of 3%. The measured ions have compensating charges nearby, which these lack, and six are in a glass of another composition.", "known_errors": "Cells scatter by a median 0.14 eV, and in 10 trials another seed's first search moved the stablest energy by a mean of 0.15 eV (each about 6% of a typical one), and at worst by 0.65 eV. In cells four times as large, 9 energies at charge +1 moved by a mean of 0.02 eV (about 1%), 16 at +2 by 0.10 eV (2%), and 10 at higher charges by 0.25 eV (5%), and at worst by 0.53 eV. About a tenth of charged sites have a potential that is centred away from the guest, and can be further off. VASP's r²SCAN, at the same structures, differed from 21 energies of solution by a mean of 0.04 eV (1.5%). A search twice as hard found a site over 0.1 eV lower for 16 of 81 charges, and ended that much higher for 3. Real films have rarer and deeper sites, and other defects, than a few small cells do, and their density may differ.", "film_alone": {"atoms_in_a_cell": {"O": 72, "Zr": 36}, "density_g_per_cm3": 5.51, "r²SCAN_permittivity_at_Γ_as_a_median_of_three_cells": {"static": 21.48, "optical": 4.61}, "gap_at_Γ_eV": {"r²SCAN": 4.1, "r²SCAN+rVV10": 4.09, "PBEsol": 3.59, "HSE06": 5.17, "DD-PBE0": 5.66}}, "definitions": "An energy of solution is that of moving one atom from its own crystal (bcc Rb, relaxed in each semilocal method on a dense mesh), or from the vacuum, to the lowest site found in a cell. Any electrons go to or from the middle of that method's gap. A real contact sets another Fermi level, and each eV higher adds the charge × 1 eV, so a negative energy needn't mean that the metal dissolves. A charge is the whole cell's, and needn't be the guest's oxidation state. Its images are corrected by Kumagai and Oba's scheme. Charges from 0 to +1 were tried. A learned potential relaxed over 100 starts in a cell, in its voids and its bonds, and at each charge r²SCAN relaxed the lowest few and some others. The guest replaces no atom, so a slow reaction with the film could end lower. A charge has values only if r²SCAN leaves no loose electron, hole or spin in the film in at least half of the cells, though the film's own bonds may take up or give a pair of electrons. A level under 0 or over the gap lies in a band. Two of the film's atoms count as bonded up to 0.33 Å over their covalent radii's sum, unless both are Si, Ge, B or P and they share two or more N, O or C neighbours. A bond is listed as broken or made only if their distance also changes by over 0.5 Å, and a metal's contacts with metals, Si or Ge aren't listed.", "stablest_charge_at_mid-gap": {"r²SCAN": "+1", "r²SCAN+rVV10": "+1", "PBEsol": "+1", "HSE06": "+1", "DD-PBE0": "+1"}, "its_mean_energy_of_solution_eV": {"from_its_crystal": {"r²SCAN": -0.85, "r²SCAN+rVV10": -1.21, "PBEsol": -0.97}, "from_the_free_atom": {"r²SCAN": -1.59, "r²SCAN+rVV10": -2.03, "PBEsol": -1.8, "HSE06": -1.46, "DD-PBE0": -1.43}}, "references'_moments_μB": {"the_free_atom": 1.0}, "methods_agree_on": {"the_sign_from_its_crystal": true, "the_sign_from_the_free_atom": true}, "by_charge": {"+1": {"mean_from_its_crystal_eV": {"r²SCAN": -0.85, "r²SCAN+rVV10": -1.21, "PBEsol": -0.97}, "mean_from_the_free_atom_eV": {"r²SCAN": -1.59, "r²SCAN+rVV10": -2.03, "PBEsol": -1.8, "HSE06": -1.46, "DD-PBE0": -1.43}, "r²SCAN_lowest_sites": {"cell 1": {"from_its_crystal_eV": 0.26, "charge_correction_in_that_eV": 0.15, "film's_bonds_changed": {"broken": {"Zr–O": 4}, "made": {"Zr–O": 4}}, "neighbours_Å": "O 2.55, O 2.59, O 2.64, O 2.65, O 2.65, O 2.79, O 2.82, Zr 3.00, O 3.02, O 3.24", "guest's_Bader_charge_e": 0.79, "cell's_moment_μB": 0, "atoms_within_3.6_Å_of_the_guest_xyz": "O -1.85 0.13 1.75; O -0.36 -0.83 -2.43; O 1.44 -1.99 0.98; O 2.22 0.48 1.37; O -1.51 -2.17 0.08; O 0.14 2.66 0.84; O 2.41 0.85 -1.19; Zr -1.85 2.26 0.65; O -2.84 0.76 -0.69; Zr 3.07 -0.96 0.11; O 0.52 1.66 -2.73; Zr 0.99 2.99 -1.12; Zr 1.66 -0.09 -2.94; O -1.16 2.90 -1.32; Zr -2.39 -0.25 -2.52; O 2.61 -1.63 -1.75; Zr 0.06 -3.55 0.37"}, "cell 2": {"from_its_crystal_eV": -2.17, "charge_correction_in_that_eV": 0.14, "film's_bonds_changed": {"broken": {"Zr–O": 10}, "made": {"Zr–O": 11}}, "neighbours_Å": "O 2.57, O 2.72, O 2.80, O 2.83, O 3.05, O 3.05, O 3.15, O 3.21, O 3.22, O 3.39, O 3.41", "guest's_Bader_charge_e": 0.84, "cell's_moment_μB": 0, "atoms_within_3.6_Å_of_the_guest_xyz": "O 2.31 0.67 0.89; O -1.94 -1.76 -0.74; O -1.21 2.30 1.03; O 0.29 -0.06 2.81; O 1.07 2.74 -0.81; O -1.31 1.07 -2.54; O 1.35 -2.27 -1.73; O 0.20 -3.19 0.24; O 1.63 0.91 -2.63; O -3.36 0.42 -0.23; O -2.55 -0.15 2.27; Zr -3.12 -1.43 0.86; O -1.10 -1.46 -3.07"}, "cell 3": {"from_its_crystal_eV": -0.63, "charge_correction_in_that_eV": 0.14, "film's_bonds_changed": "none", "neighbours_Å": "O 2.51, O 2.54, O 2.56, O 2.73, O 2.83, O 2.86, O 2.87, O 3.33, O 3.45", "guest's_Bader_charge_e": 0.8, "cell's_moment_μB": 0, "atoms_within_3.6_Å_of_the_guest_xyz": "O -0.78 0.97 2.18; O -0.55 -2.46 0.26; O -0.81 -0.88 -2.26; O 2.41 0.71 1.07; O -1.87 2.13 -0.03; O 0.87 2.73 -0.11; O 2.30 -1.61 -0.57; Zr -2.12 -2.05 -1.22; Zr 2.60 1.67 -0.86; Zr 0.93 2.16 2.21; O 0.81 1.87 -2.64; Zr -0.77 2.94 -1.54; O -3.33 -0.29 -0.86; Zr 1.21 -3.34 -0.24"}}}}, "charges_with_no_value": {"0": "In r²SCAN an electron lies in the film, away from the guest, in most or all of the cells."}, "doubts": ["Some of these results are doubtful; see the notes after them."], "notes_on_the_results": {"doubts": ["At charge +1, the cells' sites rank quite differently in PBEsol than in r²SCAN, so the mean there is probably too high, and its levels unsure."]}, "run_times": ["the guest's starting places, by geometry alone, 3 runs: 6 to 11 s each on 4 vCPUs (AMD EPYC 9755).", "relaxations with a learned potential, and not DFT, 12 runs (109 atoms): 3 to 13 s each on one shared H100.", "relaxations at each charge, in r²SCAN at the searches' cutoff, in our DFT code, 3 runs (109 atoms): 31 to 41 s each on one H100.", "single points in r²SCAN, then r²SCAN+rVV10, then PBEsol, with the search for lower states, in our DFT code, 6 runs (108 to 109 atoms): 92 to 204 s each on 8 vCPUs (AMD EPYC, AMD EPYC 9755).", "single points in HSE06, then DD-PBE0, with the search for lower states, in our DFT code, 3 runs (108 atoms): 14 to 18 s each on one H200.", "relaxations at each charge, in r²SCAN at the searches' cutoff, in our DFT code, 2 runs: 1 to 2 s each on 4 vCPUs (AMD EPYC 9755).", "single points in HSE06, then DD-PBE0, with the search for lower states, in our DFT code, 3 runs (109 atoms): 15 to 25 s each on one H100.", "relaxations of the film with the guest taken out, in r²SCAN at the searches' cutoff, in our DFT code, 3 runs (108 atoms): 55 to 105 s each on 4 vCPUs (AMD EPYC 9755).", "single points in r²SCAN, with the search for lower states, in our DFT code, 2 runs (108 atoms): 81 to 114 s each on 8 vCPUs (AMD EPYC 9755).", "the free atom in r²SCAN, in our DFT code (1 atoms): 24 s on 8 vCPUs (AMD EPYC).", "the free atom in r²SCAN+rVV10, in our DFT code (1 atoms): 31 s on 8 vCPUs (AMD EPYC).", "the free atom in PBEsol, in our DFT code (1 atoms): 10 s on 8 vCPUs (AMD EPYC).", "the free atom in HSE06, in our DFT code (1 atoms): 27 s on 8 vCPUs (AMD EPYC).", "the free atom in DD-PBE0, in our DFT code (1 atoms): 65 s on 8 vCPUs (AMD EPYC 9755).", "the guest's own crystal, relaxed in r²SCAN, in our DFT code (1 atoms): 12 s on 8 vCPUs (AMD EPYC).", "the guest's own crystal, relaxed in r²SCAN+rVV10, in our DFT code (1 atoms): 15 s on 8 vCPUs (AMD EPYC).", "the guest's own crystal, relaxed in PBEsol, in our DFT code (1 atoms): 9 s on 8 vCPUs (AMD EPYC)."]}